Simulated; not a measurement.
{"formula": "Rb2Np(PO4)2", "space_group": "P-3", "property": "Bader charges", "method": {"name": "r²SCAN+U (U = 1 eV on Np), with Bader's analysis of the density", "program": "our DFT code", "known_error": "In our tests on over 100 crystals, our DFT code's and VASP's mean charges of an element differed by 0.01 e in the median, and by about 0.3 e at most, in perchlorates, where our DFT code's match a calculation with all the electrons."}, "notes": ["Sites are numbered by element in the order of the structure's list, and are given only where an element's atoms differ by 0.05 e or more.", "A Bader charge is not an oxidation state: in a salt it's usually smaller, and in an alloy it also counts how the atoms share the space.", "Our own script averages the atoms' charges, and gives any maximum of the density on a bond between two like atoms of a non-metal or metalloid to those atoms.", "The values leave out spin–orbit coupling.", "The remaining notes are on the crystal's structure and ground state.", "The ground state's moments on neptunium are the spins alone, without the orbital moments that spin–orbit coupling brings. The real moments on neptunium, and their order, may be quite different, or they may vanish.", "r²SCAN+U can choose the wrong magnetic order, or give one to a crystal that really has none."], "caution": "The crystal's structure or ground state is in some doubt; see the notes after the results.", "structure": {"cell": {"a": 5.332, "c": 9.593}, "sites": [["Rb", "2d", "1/3", "2/3", 0.3544], ["Np", "1a", 0, 0, 0], ["P", "2d", "1/3", "2/3", 0.8043], ["O", "2d", "1/3", "2/3", 0.6466], ["O", "6g", 0.0871, 0.3735, 0.8607]], "relaxed_in": "r²SCAN+U (U = 1 eV on Np)", "starting_structure": "a guess, made by putting other elements into another crystal's structure, and relaxing or resizing it with learned potentials"}, "values": {"mean_charges_e": {"Rb": 0.89, "Np": 2.73, "P": 3.87, "O": -1.53}, "charges_of_unlike_sites_e": {"O1": -1.59, "O2": -1.51}, "mean_basin_volumes_Å3": {"Rb": 26.8, "Np": 16.8, "P": 2.8, "O": 17.6}}, "ground_state": {"method": "r²SCAN+U", "program": "our DFT code", "energy_above_hull_meV_per_atom": 0, "magnetic_order": "ferromagnetic", "kind_of_order_is_decided_in_this_method": false}, "notes_on_the_results": {"notes": ["The basins leave out 8% of the cell, where the density is under 0.001 electrons per bohr³.", "The remaining notes are on the crystal's structure and ground state.", "The magnetic order is undecided, since the lowest states are too close to rank with confidence."]}, "run_times": {"this_property": ["Our DFT code, r²SCAN+U single point with Bader charges (13 atoms, 196 k-points, spin-polarised): 24 s on 16 vCPUs (Intel Xeon)."]}}